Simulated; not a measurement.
{"formula": "Na2NpO2Br4", "space_group": "C2/m", "property": "refractive index and optical absorption", "method": {"name": "r²SCAN+rVV10 by independent particles, moved to HSE06's gap, without excitons, local fields, phonons or spin–orbit coupling", "program": "dft", "known_error": "We have no test on magnets, and in our tests on 54 other crystals with direct gaps over 1.2 eV, it missed the refractive index measured below the gap by 3% on average."}, "notes": ["Spin–orbit coupling, which is left out, splits a partly filled f shell, and may change the gap and this spectrum markedly.", "The onsets share the error of HSE06's gap. We have no test on such magnets, and in our tests on four magnetic dioxides of actinides HSE06 missed the measured gap by 0.3 eV on average.", "The remaining notes are on the crystal's structure and ground state.", "A partly filled 5f shell has several states in r²SCAN, and a calculation can end in one that is up to 0.1 eV per atom above the lowest, with another gap and another ranking of the magnetic orders.", "The ground state's moments on neptunium are the spins alone, without the orbital moments that spin–orbit coupling brings. The real moments on neptunium, and their order, may be quite different, or they may vanish.", "r²SCAN puts the filled 5f levels of neptunium too high and the empty ones too low, so the real gap may be much wider than r²SCAN's, as it was by 1.5 to 2 eV in our tests of three dioxides.", "With spin–orbit coupling a gap in r²SCAN+rVV10 is usually too narrow, so it needn't be nearer the real one than the gap without.", "r²SCAN+rVV10 can choose the wrong magnetic order, or give one to a crystal that really has none."], "caution": "Some of these results are doubtful; see the notes after them.", "structure": {"cell": {"a": 12.05, "b": 7.657, "c": 4.968, "beta": 92.3}, "sites": [["Na", "4i", 0.3229, 0, 0.2492], ["Np", "2a", 0, 0, 0], ["O", "4i", 0.0935, 0, 0.7413], ["Br", "8j", 0.1308, 0.268, 0.2401]], "relaxed_in": "r²SCAN+rVV10", "starting_structure": "a calculated one from the Alexandria database"}, "values": {"refractive_index_at_long_wavelengths": 1.86, "electronic_permittivity": 3.45, "refractive_index_at_589_nm": 1.93, "refractive_index_at_589_nm_by_polarisation": {"at 30° from c": 1.82, "at 32° from a": 1.95, "along b": 2.02}, "birefringence_at_long_wavelengths": 0.129, "birefringence_at_589_nm": 0.204, "abbe_number": null, "onset_of_direct_absorption_at_1_per_μm_eV": 2.96, "onset_above_band_gap_eV": 0.32, "onset_of_direct_absorption_at_10_per_μm_eV": 3.56, "direct_absorption_at_589_nm_per_μm": 0, "efficiency_of_an_ideal_solar_cell_0.5_μm_thick_by_direct_absorption_percent": 4.6}, "ground_state": {"method": "r²SCAN+rVV10", "program": "dft", "energy_above_hull_meV_per_atom": 83, "magnetic_order": "antiferromagnetic"}, "notes_on_the_results": {"notes": ["Every transition is moved up by 1.39 eV, which makes the least direct gap 2.64 eV, as in HSE06. That is also its band gap.", "The transition across r²SCAN+rVV10's least direct gap is forbidden or nearly so: its Kane energy 2|p|²/m is under 0.01 eV. No transition at that point up to 3.0 eV higher has a mean Kane energy of 1 eV.", "Direct absorption that is under 1 per μm, but can still matter in a thick piece, begins at the least direct gap of 2.64 eV.", "Some polarisation reaches 1 per μm at 2.94 eV, and at 3.76 eV all of them do, a spread of 0.82 eV. The first polarisation lies at 13° from b and the last at 28° from c, 88° apart.", "Up to 10 eV, the mean ε₂, smoothed by 0.1 eV, has peaks of 2.4 at 3.8 eV and 2.3 at 7.6 eV.", "The mean index rises by 0.0753 from 656 to 486 nm, for an Abbe number of 12.4, which doesn't count, since the crystal absorbs at or near those wavelengths.", "Sunlight (AM1.5G) offers 4.6 mA/cm² above the band gap of 2.64 eV, of which a film 500 nm thick on a mirror, with no reflection at its front, absorbs 2.1. With only the radiative loss of a perfect absorber with that gap, a film's efficiency would be 4.6%. That is as uncertain as the absorption near the edge.", "The shift exceeds the gap that it corrects, so the strength of the absorption near the edge is uncertain. Where that absorption is strong, the index is uncertain too, even at long wavelengths. In a magnet one shift for all transitions is crude, and those within an ion's own shell, which colour many such crystals, are missing. With Np, spin–orbit coupling could lower the edge by anything from almost nothing to about 1.2 eV, and no value from this spectrum is corrected for that. If p, d or f levels of Np form a band edge, spin–orbit coupling mixes them, which can brighten a weak or forbidden transition, though not one that parity forbids, and can shrink the spread between polarisations. r²SCAN+rVV10 misplaces the f levels of Np, so the transitions from or to them are unreliable."]}, "run_times": {"this_property": ["HSE06 single point with band energies, 2 runs (18 atoms, 18 k-points, bands at 10 k-points, spin-polarised): 13 to 15 min each on 16 vCPUs (Intel Xeon).", "PBEsol+U single point, 2 runs (18 atoms, 6 k-points, spin-polarised): 15 to 19 s each on 4 vCPUs (Intel Xeon).", "PBEsol+U search for the lowest filling of the orbitals (18 atoms, 6 k-points, spin-polarised, light settings): 49 s on 4 vCPUs (Intel Xeon).", "r²SCAN+rVV10 single point with independent-particle optics, 2 runs (18 atoms, 96 k-points, spin-polarised): 2.0 min (1 k-point for the optics, 52 empty bands) and 25 min (107 empty bands, k·p interpolation between the k-points) on 16 vCPUs (Intel Xeon).", "Together these used 15 vCPU-hours."]}}